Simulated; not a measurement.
{"formula": "Cu6TaNbSe8", "space_group": "F-43m", "property": "point defect", "of": {"defect": "Nb on Ta's site"}, "method": {"name": "HSE06 supercell at one k-point, with the atoms held where r²SCAN left them after a search in PBEsol, and corrected for its size", "program": "VASP 6.6.1, with our DFT code for the band gap and the permittivities, and pydefect 0.10.1 for the correction"}, "notes": ["VASP then ran HSE06 on one of the defect's structures and on the perfect cell, with the atoms held. Those are the states that were stable in r²SCAN or might become so, with any other spin that lay lowest in PBEsol but that neither of the two could hold, and the hybrid hasn't tested any other charge. The valence-band top is the perfect cell's highest level, moved by r²SCAN's step from its k-point to the true top, and the gap of 2.3 eV is HSE06's by our DFT code. These values leave out spin–orbit coupling, which narrows the ground state's gap by 0.02 eV.", "Where Nb has a partly filled d or f shell, its levels are less sure, since its structures and spins come from semilocal functionals, and a hybrid too can misplace such a shell.", "An electron that might trap itself beside it wasn't sought. Only the nearest neighbours are listed, so longer bonds may be left out.", "The remaining notes are on the crystal's structure and ground state.", "r²SCAN puts Cu's and Ag's filled d levels too high, so such a compound's gap is typically 0.6 to 1.1 eV too narrow, and can close."], "values": {"host_band_gap_eV": 2.3, "stable_charges": [0], "transition_levels": []}, "structure": {"cell": {"a": 11.33}, "sites": [["Cu", "24f", 0.2503, 0, 0], ["Ta", "4a", 0, 0, 0], ["Nb", "4b", 0.5, 0.5, 0.5], ["Se", "16e", 0.1245, 0.1245, 0.1245], ["Se", "16e", 0.6247, 0.6247, 0.6247]], "relaxed_in": "r²SCAN", "starting_structure": "a calculated one from the Materials Project"}, "ground_state": {"method": "r²SCAN", "program": "our DFT code", "energy_above_hull_meV_per_atom": 0, "magnetic_order": "none"}, "notes_on_the_results": {"notes": ["Charges from +2 to −2 were calculated, in a supercell of 64 atoms whose images lie 11.3 Å apart. There, at one mean-value k-point, away from Γ, VASP relaxed 15 defect structures with PBEsol, and then, with r²SCAN, the best at each charge that the defect held. A relaxation stops, often at its first step in the second functional, once it is predicted to gain under 4 meV more in the first or 8 meV in the second, and that gain is counted. One that runs out of steps may have up to 50 meV left. The size correction (after Kumagai and Oba) uses a static permittivity of 7.0.", "The defect is neutral at every Fermi level, with no level found in the gap. No positive state was found to be stable in the gap. No negative state was found to be stable in the gap.", "Counting from the valence-band top, the study from r²SCAN's energies, in the same gap, has no level in the gap.", "At a charge of 0, it has 4 Se at 2.45 Å and 6 Cu at 2.83 Å, where Ta had 4 Se at 2.44 Å and 6 Cu at 2.84 Å."], "on_the_method": {"known_error": "This sort of defect wasn't checked systematically, but donors' levels deeper than 0.1 eV were 0.3 eV from measured ones on average, and anion vacancies' 0.5 eV."}}, "run_times": {"this_property": ["Our DFT code, r²SCAN single point (16 atoms, 3×3×3 k-mesh): 14 s on 4 vCPUs (AMD EPYC).", "Our DFT code, HSE06 single point with band energies (16 atoms, 3×3×3 k-mesh, bands at 1 k-point): 56 s on 16 vCPUs (AMD EPYC).", "Our DFT code, r²SCAN single point with band energies (16 atoms, 4×4×4 k-mesh, bands at 4 k-points): 25 s on 4 vCPUs (AMD EPYC).", "Our DFT code, r²SCAN DFPT Γ-point phonons, permittivity and Born charges with their ground state (16 atoms, 4×4×4 k-mesh, further k-points of its own for the field's response): 63 s on 16 vCPUs (AMD EPYC).", "pydefect, finite-size charge corrections, 13 runs: 2 to 4 s each on 4 vCPUs, summing to 35 s.", "Its runs, timed or not, include those on the perfect crystal, and the semilocal search for the defect's structures."]}}